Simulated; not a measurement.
{"fragment": "CH2OH", "formula": "CH3O", "covered_by": "chd*, 3 in the cell, or 1.9 a nm²", "abbreviations": {"chd": "1,3-cyclohexadiene, C6H8"}, "face": "Ru(0001)", "about": "Part of a network of reactions for the thermal atomic layer deposition of Ru on itself. The slab was cut from the crystal at rev-vdW-DF2's lattice (a = 2.711, c = 4.276 Å), and is 6.4 Å thick, with its lowest 50% of atoms held. In rev-vdW-DF2's tests of this slab with Cl, CO and an adatom, a finer k-mesh than the energies' moved an energy of adsorption by up to 0.01 eV (0.5%), a wider cell (where the site was the same) by 0.01 eV (0.6%), and more held layers by 0.07 eV (3.3%), where the percentages are of those energies' mean size.", "method": "Plane-wave PAW DFT in our DFT code. rev-vdW-DF2 made the structures and vibrations, from starts that learned potentials proposed, and r²SCAN+rVV10, optB88-vdW and RPBE are single points on those structures. optB88-vdW is close kin to rev-vdW-DF2, so their agreement shows little. RPBE has no dispersion, so it binds large fragments too weakly, to the slab and to each other. A star marks what is adsorbed. Energies are electronic, with no zero-point energy unless they say so. PET-MAD ran with D3 dispersion. The slab is Ru100, with its lowest 50 atoms held, in a cell of 1.59 nm² by 22.5 Å, with a dipole correction. Its k-mesh is 2×2 shifted for structures and 3×3 shifted for energies, which are extrapolated from a Gaussian smearing of 0.2 eV. Each energy had a search for lower electronic states. rev-vdW-DF2's also tested for a magnet, and the other methods have spin only where it found one. In a bond or a structure the slab's atoms are marked (s) and the layer's (l), and z is from the slab's highest atom under the layer alone. Atoms count as bonded within 1.22 times the sum of their covalent radii plus 0.1 Å, and hollows of different stacking aren't told apart. Wavenumbers are with the slab held still, so by the reduced mass the stretch of a bond to one of its atoms is too low, by up to about half where that atom is much the lighter. The layer is held still too, so the stretch of a heavy atom's bond to one of its light atoms can be several times too low. The layer's copies are spectators, and whatever the equation names is added to them. Every structure has that same count, which stay whole on the slab but are arranged anew, and its energy is taken against the layer alone, as its own search arranged it, which needn't be the lowest way. What is added can squeeze the spectators into the rest of a small cell, which can cost more than on a wide face at this coverage. Only a metal atom that is added, bare or in a complex, may bond to spectators, and not if one of its ligands is their like. Any other bond to one counts as another species, and so as another step. Whether such a layer would form, or last at a process's temperature, isn't tested here.", "the_layer_alone_in_rev-vdW-DF2": {"copies_by_their_bonds": {"C to 1 Ru (×3); C to 2 Ru; H to 1 Ru": 3}}, "known_errors": ["Against 9 binding energies of H, O and small molecules on Ru, Rh and Ir, derived from measurements, the mean absolute error was 0.33 eV (29% of the mean size) in rev-vdW-DF2, 0.49 (43%) in r²SCAN+rVV10, 0.33 (29%) in optB88-vdW and 0.29 (25%) in RPBE. In rev-vdW-DF2, all of them were too strong. RPBE's error is mostly that of NH₃ and two alkanes, which it binds too weakly or not at all. In rev-vdW-DF2, 7 differences between them of over 0.2 eV (0.61 on average) were 25% off, and 100% had the right sign. So rev-vdW-DF2 missed our pass mark (0.2 eV and 25%, with differences under 50% off and 85% right in sign). Trends between faces are barely tested. No measured case had a halogen, a precursor or a large ligand, or was on Mo or a compound.", "That check is of clean faces. Among spectators only two values were checked, water's binding among O on Ru and CO's barrier to burning among O on Rh (with 0.44 of a layer, against the measured 0.5), and the mean absolute error was 0.18 eV (20% of the mean size) in rev-vdW-DF2, 0.33 (37%) in r²SCAN+rVV10, 0.18 (21%) in optB88-vdW and 0.27 (30%) in RPBE. These are too few for a pass.", "A lower arrangement may exist. A fragment that is no step's reactant has seldom had such a start.", "Of 161 random states and tops on covered faces, a search twice as long from another seed found one lower by over 0.1 eV for 29 (18%), by 1.12 eV at most, and only a higher one for 25. It found one for 1 of the 2 that had none.", "In 14 random cases with no spin in the narrower cells, VASP's r²SCAN+rVV10 gave the saddles' heights over their two ends within 0.008 eV of this program's on average (1.0% of their mean size), and 0.04 eV at worst."], "search": "The learned potential PET-MAD relaxed 73 starts, and then 32 changes to the lowest. Some were set aside, as a spectator broke up (15 starts); it bonded to a spectator (3 starts). Another learned potential relaxed the lowest again. DFT relaxed 4 of the proposed structures.", "reaction": "CH4(g) + H2O(g) → CH2OH* + 1.5 H2(g)", "its_energy_eV": {"covered": {"rev-vdW-DF2": 0.95, "r²SCAN+rVV10": 0.93, "optB88-vdW": 0.97, "RPBE": 1.95, "range": "1.02 eV, 85% of their mean size (0.04 eV without RPBE)", "signs": "agree"}, "clean": {"rev-vdW-DF2": 0.78, "r²SCAN+rVV10": 0.74, "optB88-vdW": 0.83, "RPBE": 1.71}}, "rise_from_the_clean_face_eV": {"rev-vdW-DF2": 0.17, "r²SCAN+rVV10": 0.19, "optB88-vdW": 0.15, "RPBE": 0.24, "range": "0.09 eV, 48% of their mean size (0.04 eV without RPBE)", "signs": "agree"}, "in_rev-vdW-DF2": {"bonded": "C to 2 Ru; H to 1 Ru; O to 1 Ru", "bonded_on_the_clean_face": "C to 2 Ru; H to 1 Ru; O to 1 Ru", "bonds_to_the_slab_Å": {"C1–Ru(s)": [2.14, 2.39], "H3–Ru(s)": [2.0], "O4–Ru(s)": [2.31]}, "own_bonds_Å": {"C1–H2": 1.1, "C1–H3": 1.15, "C1–O4": 1.48, "O4–H5": 0.99}, "bader_charge_e": -0.33, "bader_charges_e": {"C1": 0.12, "H2": 0.04, "H3": -0.02, "O4": -1.02, "H5": 0.54}, "work_function_eV": {"the_layer_alone": 3.68, "with_it": 3.56}, "wavenumbers_cm-1": "140 167 255 279 438 511 569 808 1023 1171 1227 1376 2453 2929 3409", "to_the_nearest_spectators_Å": ["O4–H(l) 2.46", "H3–H(l) 2.50", "H5–H(l) 3.29"], "structure_Å": "C1 0.00 0.00 1.71; H2 0.27 -0.72 2.50; H3 0.80 0.81 1.83; O4 -1.24 0.71 2.08; H5 -1.93 0.02 2.14; Ru(s) -0.27 -1.16 -0.06; Ru(s) 1.05 1.11 -0.13; Ru(s) -1.68 1.15 -0.15; H(l) -3.04 2.36 2.40; H(l) 1.03 3.21 2.47; H(l) -4.71 -1.71 2.43"}, "notes": ["Some of the clean face's values are from a cell of another width."], "run_times": ["a search for a fragment's layers with the learned potential PET-MAD (226 atoms): 4,389 s on 16 vCPUs (AMD EPYC).", "anneals by molecular dynamics, and relaxations with a learned potential, and not DFT (142 atoms): 111 s on one shared H100.", "relaxations with a learned potential, and not DFT, 2 runs (142 to 147 atoms): 1 to 2 s each on one shared H100.", "rev-vdW-DF2 relaxation of a slab in our DFT code, 8 runs (142 to 147 atoms): 220 to 1,581 s each on 16 vCPUs (AMD EPYC, Intel Xeon).", "rev-vdW-DF2 single point on a slab in our DFT code, with a search for lower electronic states, 5 runs (142 to 147 atoms): 122 to 1,545 s each on 16 vCPUs (AMD EPYC, Intel Xeon).", "a search for a fragment's poses with the learned potential PET-MAD (105 atoms): 283 s on 16 vCPUs (Intel Xeon).", "a search for a fragment's poses among spectators with the learned potential PET-MAD (147 atoms): 474 s on 16 vCPUs (Intel Xeon).", "r²SCAN+rVV10 single point on a slab in our DFT code, with a search for lower electronic states, 2 runs (142 to 147 atoms): 384 to 430 s each on 16 vCPUs (AMD EPYC).", "optB88-vdW single point on a slab in our DFT code, with a search for lower electronic states, 2 runs (142 to 147 atoms): 143 to 159 s each on 16 vCPUs (Intel Xeon).", "RPBE single point on a slab in our DFT code, with a search for lower electronic states, 2 runs (142 to 147 atoms): 127 to 170 s each on 16 vCPUs (Intel Xeon).", "rev-vdW-DF2 force constants of an adsorbate by finite differences in our DFT code (147 atoms): 1,419 s on 16 vCPUs (Intel Xeon)."]}